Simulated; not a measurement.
{"series": "A molecule breaks one of a surface atom's bonds (the etchant: HX; the proton's relay: none; the surface: Si(110), with one H on each top Si atom; the site: 1; the bond: to *Si (a back bond); the atom's end groups: X₂; the atom's bonds to the solid: 2; the earlier steps: 1 × HX)", "what_changes": "the halogen X", "about": "These values are gathered from the members' own records, and the series may have further members that aren't given here. A pair of members is compared in the methods that have both. The methods disagree on it if two put it in opposite orders, each by more than any stated margin, and it's otherwise too close to tell if one is within that margin. Signs are counted likewise. A percentage is null where the mean size is within the margin. Agreement between methods doesn't show that they're right.", "quantities": [{"quantity": "the barrier from the lowest earlier minimum on the surface to the saddle, in eV", "methods_and_checks": ["Plane-wave PAW DFT on slabs in VASP 6.6.1, with no zero-point terms. A learned potential proposed the structures, r²SCAN+rVV10 converged them, and any other method is a single point on those. Where 17 saddles from the same search were set against experiments, mostly for small molecules on silicon and metals, r²SCAN+rVV10's energy from the gas was off by 0.38 eV on average (70% of their mean size), and too low in 16. Against seven measured activation energies of eliminations from silanes, halodisilanes and germanes in the gas, r²SCAN+rVV10 with zero-point terms was off by 0.18 eV on average (8%), and missed our mark on the changes between like reactions (0.28 eV off, or about 100% of their mean size). On those molecules ωB97M-V (7%) and CCSD(T) (5%) met our marks. The highest step of one atom's removal didn't predict the measured activation energies of eight whole etches of Si and SiO₂, and missed our mark. Three of those, all by halogens or their atoms, had a stage for which no path to a stable product was found, and the other five were off by 0.8 eV on average (about 80%). These checks, and any counts of repeated searches, are from calculations in our DFT code, another code. The quickest 26 of 28 steps that were searched afresh in both codes had the same sort of outcome, though in one a search found only a part of the path. Their r²SCAN+rVV10 barriers and other energies differed by a mean 0.018 eV (under 2%), and by at most 0.05 eV but for two reaction energies (0.13 and 0.28 eV), whose searches probably found different products. The other 2 weren't compared. RPBE has no dispersion term, so can put a state that dispersion binds, as it does a large adsorbed molecule, far too high. The methods' agreement is therefore also counted without it. A value “on a cluster” is a hybrid's on the slab, corrected to the named method on a cluster that is cut from it, and so isn't independent of that hybrid's."]}, {"quantity": "the largest rise on the whole way from the reactants to the products, any desorption included, in eV", "methods_and_checks": ["Plane-wave PAW DFT on slabs in VASP 6.6.1, with no zero-point terms. A learned potential proposed the structures, r²SCAN+rVV10 converged them, and any other method is a single point on those. Where 17 saddles from the same search were set against experiments, mostly for small molecules on silicon and metals, r²SCAN+rVV10's energy from the gas was off by 0.38 eV on average (70% of their mean size), and too low in 16. Against seven measured activation energies of eliminations from silanes, halodisilanes and germanes in the gas, r²SCAN+rVV10 with zero-point terms was off by 0.18 eV on average (8%), and missed our mark on the changes between like reactions (0.28 eV off, or about 100% of their mean size). On those molecules ωB97M-V (7%) and CCSD(T) (5%) met our marks. The highest step of one atom's removal didn't predict the measured activation energies of eight whole etches of Si and SiO₂, and missed our mark. Three of those, all by halogens or their atoms, had a stage for which no path to a stable product was found, and the other five were off by 0.8 eV on average (about 80%). These checks, and any counts of repeated searches, are from calculations in our DFT code, another code. The quickest 26 of 28 steps that were searched afresh in both codes had the same sort of outcome, though in one a search found only a part of the path. Their r²SCAN+rVV10 barriers and other energies differed by a mean 0.018 eV (under 2%), and by at most 0.05 eV but for two reaction energies (0.13 and 0.28 eV), whose searches probably found different products. The other 2 weren't compared. RPBE has no dispersion term, so can put a state that dispersion binds, as it does a large adsorbed molecule, far too high. The methods' agreement is therefore also counted without it. A value “on a cluster” is a hybrid's on the slab, corrected to the named method on a cluster that is cut from it, and so isn't independent of that hybrid's."]}, {"quantity": "the saddle's energy from the gas, in eV", "methods_and_checks": ["Plane-wave PAW DFT on slabs in VASP 6.6.1, with no zero-point terms. A learned potential proposed the structures, r²SCAN+rVV10 converged them, and any other method is a single point on those. Where 17 saddles from the same search were set against experiments, mostly for small molecules on silicon and metals, r²SCAN+rVV10's energy from the gas was off by 0.38 eV on average (70% of their mean size), and too low in 16. Against seven measured activation energies of eliminations from silanes, halodisilanes and germanes in the gas, r²SCAN+rVV10 with zero-point terms was off by 0.18 eV on average (8%), and missed our mark on the changes between like reactions (0.28 eV off, or about 100% of their mean size). On those molecules ωB97M-V (7%) and CCSD(T) (5%) met our marks. The highest step of one atom's removal didn't predict the measured activation energies of eight whole etches of Si and SiO₂, and missed our mark. Three of those, all by halogens or their atoms, had a stage for which no path to a stable product was found, and the other five were off by 0.8 eV on average (about 80%). These checks, and any counts of repeated searches, are from calculations in our DFT code, another code. The quickest 26 of 28 steps that were searched afresh in both codes had the same sort of outcome, though in one a search found only a part of the path. Their r²SCAN+rVV10 barriers and other energies differed by a mean 0.018 eV (under 2%), and by at most 0.05 eV but for two reaction energies (0.13 and 0.28 eV), whose searches probably found different products. The other 2 weren't compared. RPBE has no dispersion term, so can put a state that dispersion binds, as it does a large adsorbed molecule, far too high. The methods' agreement is therefore also counted without it. A value “on a cluster” is a hybrid's on the slab, corrected to the named method on a cluster that is cut from it, and so isn't independent of that hybrid's."]}, {"quantity": "the adsorption energy, in eV", "methods_and_checks": ["Plane-wave PAW DFT on slabs in VASP 6.6.1, with no zero-point terms. A learned potential proposed the structures, r²SCAN+rVV10 converged them, and any other method is a single point on those. Where 17 saddles from the same search were set against experiments, mostly for small molecules on silicon and metals, r²SCAN+rVV10's energy from the gas was off by 0.38 eV on average (70% of their mean size), and too low in 16. Against seven measured activation energies of eliminations from silanes, halodisilanes and germanes in the gas, r²SCAN+rVV10 with zero-point terms was off by 0.18 eV on average (8%), and missed our mark on the changes between like reactions (0.28 eV off, or about 100% of their mean size). On those molecules ωB97M-V (7%) and CCSD(T) (5%) met our marks. The highest step of one atom's removal didn't predict the measured activation energies of eight whole etches of Si and SiO₂, and missed our mark. Three of those, all by halogens or their atoms, had a stage for which no path to a stable product was found, and the other five were off by 0.8 eV on average (about 80%). These checks, and any counts of repeated searches, are from calculations in our DFT code, another code. The quickest 26 of 28 steps that were searched afresh in both codes had the same sort of outcome, though in one a search found only a part of the path. Their r²SCAN+rVV10 barriers and other energies differed by a mean 0.018 eV (under 2%), and by at most 0.05 eV but for two reaction energies (0.13 and 0.28 eV), whose searches probably found different products. The other 2 weren't compared. RPBE has no dispersion term, so can put a state that dispersion binds, as it does a large adsorbed molecule, far too high. The methods' agreement is therefore also counted without it. A value “on a cluster” is a hybrid's on the slab, corrected to the named method on a cluster that is cut from it, and so isn't independent of that hybrid's."], "members": [{"member": "F", "note": "Its own record lists a doubt. Earlier steps pressed their atoms into a tight place, and the value includes the relief of any strain there.", "r²SCAN+rVV10": -0.3, "CCSD(T) on a cluster": -0.23, "HSE06-D3(BJ)": -0.25, "rev-vdW-DF2": -0.26, "RPBE": -0.07, "ωB97M-V on a cluster": -0.24}, {"member": "Cl", "note": "Earlier steps pressed their atoms into a tight place, and the value includes the relief of any strain there.", "r²SCAN+rVV10": -0.25, "CCSD(T) on a cluster": -0.22, "HSE06-D3(BJ)": -0.26, "rev-vdW-DF2": -0.24, "RPBE": 0.03, "ωB97M-V on a cluster": -0.22}, {"member": "Br", "note": "Its own record lists a doubt. Earlier steps pressed their atoms into a tight place, and the value includes the relief of any strain there.", "r²SCAN+rVV10": -0.27, "HSE06-D3(BJ)": -0.31, "rev-vdW-DF2": -0.28, "RPBE": 0.03, "ωB97M-V on a cluster": -0.25}], "agreement": {"margin": 0.03, "all methods but CCSD(T) on a cluster and RPBE and ωB97M-V on a cluster": {"on_each_member's_sign": {"agree": 3, "disagree": 0}, "on_each_pair's_order": {"agree": 0, "disagree": 0, "too_close_to_tell": 3}}, "all methods": {"on_each_member's_sign": {"agree": 1, "disagree": 0, "too_close_to_tell": 2}, "on_each_pair's_order": {"agree": 0, "disagree": 1, "too_close_to_tell": 2}}, "HSE06-D3(BJ) against r²SCAN+rVV10": {"on_each_member's_sign": {"agree": 3, "disagree": 0}, "on_each_pair's_order": {"agree": 0, "disagree": 0, "too_close_to_tell": 3}, "mean_difference": 0.0, "mean_absolute_difference_as_percent_of_the_mean_size": 12.2, "mean_absolute_difference_in_changes_between_members_as_percent_of_their_mean_size": 180.0}, "rev-vdW-DF2 against r²SCAN+rVV10": {"on_each_member's_sign": {"agree": 3, "disagree": 0}, "on_each_pair's_order": {"agree": 0, "disagree": 0, "too_close_to_tell": 3}, "mean_difference": 0.0133, "mean_absolute_difference_as_percent_of_the_mean_size": 7.3, "mean_absolute_difference_in_changes_between_members_as_percent_of_their_mean_size": 100.0}, "RPBE against r²SCAN+rVV10": {"on_each_member's_sign": {"agree": 1, "disagree": 0, "too_close_to_tell": 2}, "on_each_pair's_order": {"agree": 1, "disagree": 0, "too_close_to_tell": 2}, "mean_difference": 0.27, "mean_absolute_difference_as_percent_of_the_mean_size": 98.8, "mean_absolute_difference_in_changes_between_members_as_percent_of_their_mean_size": 140.0}, "ωB97M-V on a cluster against r²SCAN+rVV10": {"on_each_member's_sign": {"agree": 3, "disagree": 0}, "on_each_pair's_order": {"agree": 0, "disagree": 0, "too_close_to_tell": 3}, "mean_difference": 0.0367, "mean_absolute_difference_as_percent_of_the_mean_size": 13.4, "mean_absolute_difference_in_changes_between_members_as_percent_of_their_mean_size": 80.0}, "CCSD(T) on a cluster against r²SCAN+rVV10": {"on_each_member's_sign": {"agree": 2, "disagree": 0}, "on_each_pair's_order": {"agree": 0, "disagree": 0, "too_close_to_tell": 1}, "mean_difference": 0.05, "mean_absolute_difference_as_percent_of_the_mean_size": 18.2, "mean_absolute_difference_in_changes_between_members_as_percent_of_their_mean_size": 80.0}}}, {"quantity": "the reaction energy, in eV", "methods_and_checks": ["Plane-wave PAW DFT on slabs in VASP 6.6.1, with no zero-point terms. A learned potential proposed the structures, r²SCAN+rVV10 converged them, and any other method is a single point on those. Where 17 saddles from the same search were set against experiments, mostly for small molecules on silicon and metals, r²SCAN+rVV10's energy from the gas was off by 0.38 eV on average (70% of their mean size), and too low in 16. Against seven measured activation energies of eliminations from silanes, halodisilanes and germanes in the gas, r²SCAN+rVV10 with zero-point terms was off by 0.18 eV on average (8%), and missed our mark on the changes between like reactions (0.28 eV off, or about 100% of their mean size). On those molecules ωB97M-V (7%) and CCSD(T) (5%) met our marks. The highest step of one atom's removal didn't predict the measured activation energies of eight whole etches of Si and SiO₂, and missed our mark. Three of those, all by halogens or their atoms, had a stage for which no path to a stable product was found, and the other five were off by 0.8 eV on average (about 80%). These checks, and any counts of repeated searches, are from calculations in our DFT code, another code. The quickest 26 of 28 steps that were searched afresh in both codes had the same sort of outcome, though in one a search found only a part of the path. Their r²SCAN+rVV10 barriers and other energies differed by a mean 0.018 eV (under 2%), and by at most 0.05 eV but for two reaction energies (0.13 and 0.28 eV), whose searches probably found different products. The other 2 weren't compared. RPBE has no dispersion term, so can put a state that dispersion binds, as it does a large adsorbed molecule, far too high. The methods' agreement is therefore also counted without it. A value “on a cluster” is a hybrid's on the slab, corrected to the named method on a cluster that is cut from it, and so isn't independent of that hybrid's."], "members": [{"member": "F", "note": "Its own record lists a doubt. Earlier steps pressed their atoms into a tight place, and the value includes the relief of any strain there.", "r²SCAN+rVV10": -1.98, "CCSD(T) on a cluster": -2.03, "HSE06-D3(BJ)": -1.75, "rev-vdW-DF2": -1.81, "RPBE": -1.85, "ωB97M-V on a cluster": -2.03}, {"member": "Cl", "note": "Earlier steps pressed their atoms into a tight place, and the value includes the relief of any strain there.", "r²SCAN+rVV10": -2.01, "CCSD(T) on a cluster": -1.94, "HSE06-D3(BJ)": -1.78, "rev-vdW-DF2": -1.85, "RPBE": -1.89, "ωB97M-V on a cluster": -2.01}, {"member": "Br", "note": "Its own record lists a doubt. Earlier steps pressed their atoms into a tight place, and the value includes the relief of any strain there.", "r²SCAN+rVV10": -2.18, "HSE06-D3(BJ)": -1.98, "rev-vdW-DF2": -2.02, "RPBE": -2.0, "ωB97M-V on a cluster": -2.18}], "agreement": {"margin": 0.03, "all methods but CCSD(T) on a cluster and RPBE and ωB97M-V on a cluster": {"on_each_member's_sign": {"agree": 3, "disagree": 0}, "on_each_pair's_order": {"agree": 2, "disagree": 0, "too_close_to_tell": 1}}, "all methods": {"on_each_member's_sign": {"agree": 3, "disagree": 0}, "on_each_pair's_order": {"agree": 2, "disagree": 1}}, "HSE06-D3(BJ) against r²SCAN+rVV10": {"on_each_member's_sign": {"agree": 3, "disagree": 0}, "on_each_pair's_order": {"agree": 2, "disagree": 0, "too_close_to_tell": 1}, "mean_difference": 0.22, "mean_absolute_difference_as_percent_of_the_mean_size": 10.7, "mean_absolute_difference_in_changes_between_members_as_percent_of_their_mean_size": 15.0}, "rev-vdW-DF2 against r²SCAN+rVV10": {"on_each_member's_sign": {"agree": 3, "disagree": 0}, "on_each_pair's_order": {"agree": 2, "disagree": 0, "too_close_to_tell": 1}, "mean_difference": 0.163, "mean_absolute_difference_as_percent_of_the_mean_size": 7.9, "mean_absolute_difference_in_changes_between_members_as_percent_of_their_mean_size": 5.0}, "RPBE against r²SCAN+rVV10": {"on_each_member's_sign": {"agree": 3, "disagree": 0}, "on_each_pair's_order": {"agree": 2, "disagree": 0, "too_close_to_tell": 1}, "mean_difference": 0.143, "mean_absolute_difference_as_percent_of_the_mean_size": 7.0, "mean_absolute_difference_in_changes_between_members_as_percent_of_their_mean_size": 30.0}, "ωB97M-V on a cluster against r²SCAN+rVV10": {"on_each_member's_sign": {"agree": 3, "disagree": 0}, "on_each_pair's_order": {"agree": 2, "disagree": 0, "too_close_to_tell": 1}, "mean_difference": -0.0167, "mean_absolute_difference_as_percent_of_the_mean_size": 0.8, "mean_absolute_difference_in_changes_between_members_as_percent_of_their_mean_size": 25.0}, "CCSD(T) on a cluster against r²SCAN+rVV10": {"on_each_member's_sign": {"agree": 2, "disagree": 0}, "on_each_pair's_order": {"agree": 0, "disagree": 0, "too_close_to_tell": 1}, "mean_difference": 0.01, "mean_absolute_difference_as_percent_of_the_mean_size": 3.0, "mean_absolute_difference_in_changes_between_members_as_percent_of_their_mean_size": null}}}]}